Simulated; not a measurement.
{"formula": "Cu3Fe4V6O24", "space_group": "P1", "property": "effective masses", "method": {"name": "r²SCAN+U without spin–orbit coupling or phonons, as the bare bands' conductivity masses, averaged over each edge's carriers at 300 K", "program": "The DFT code and BoltzTraP2 26.3.1"}, "notes": ["A carrier's mass is the harmonic mean over directions.", "The distance to the next band is the least at one k-point, among the states within 0.1 eV of the edge.", "A density-of-states mass is that of one band with both spins which would hold as many carriers.", "The moments are held in their order, which a real crystal may have lost at 300 K. Another order, even of nearly the same energy, can halve or double a heavy mass.", "Values are capped at 50 mₑ. A heavier mass is only rough, and the interpolation's noise can make it far too light.", "These masses can depend strongly on the U, and with the same U two codes differed by a quarter in one of our tests. Real carriers in such a crystal may hop as small polarons, which are left out.", "The remaining notes are on the crystal's structure and ground state.", "r²SCAN+U can choose the wrong magnetic order, or give one to a crystal that really has none."], "caution": "Some of these results are doubtful; see the notes after them.", "values": {"electron_mass_mₑ": "over 50", "electron_masses_by_direction_mₑ": {"at 16° from b": 28, "at 17° from [011]": "over 50", "at 10° from the normal to the bc plane": "over 50"}, "electron_density_of_states_mass_mₑ": 11, "effective_density_of_conduction_states_at_300_K_per_cm3": 8.9e+20, "conduction_bottom_at": "Γ", "distance_to_the_next_conduction_band_of_its_spin_eV": 0.16, "distance_to_the_conduction_bottom_of_the_other_spin_eV": 0.19, "hole_mass_mₑ": 19, "hole_masses_by_direction_mₑ": {"at 17° from b": 9.6, "at 8° from [111]": 25, "at 20° from [10−1]": "over 50"}, "hole_density_of_states_mass_mₑ": 10, "effective_density_of_valence_states_at_300_K_per_cm3": 8.2e+20, "valence_top_at": "Γ", "distance_to_the_next_valence_band_of_its_spin_eV": 0.09, "distance_to_the_valence_top_of_the_other_spin_eV": 0.0}, "structure": {"cell": {"a": 6.576, "b": 8.023, "c": 9.761, "alpha": 106.26, "beta": 103.54, "gamma": 102.26}, "sites": [["Cu", "1a", 0, 0, 0], ["Cu", "1a", 0.272, 0.7817, 0.2792], ["Cu", "1a", 0.7189, 0.2016, 0.7041], ["Fe", "1a", 0.048, 0.7075, 0.5144], ["Fe", "1a", 0.3857, 0.4454, 0.1114], ["Fe", "1a", 0.6251, 0.5515, 0.8929], ["Fe", "1a", 0.9627, 0.2984, 0.4951], ["V", "1a", 0.114, 0.6066, 0.8424], ["V", "1a", 0.2241, 0.156, 0.7733], ["V", "1a", 0.4193, 0.2362, 0.3856], ["V", "1a", 0.5957, 0.7736, 0.6282], ["V", "1a", 0.7835, 0.8464, 0.2328], ["V", "1a", 0.8958, 0.3962, 0.1679], ["O", "1a", 0.0066, 0.2111, 0.671], ["O", "1a", 0.0801, 0.5614, 0.6517], ["O", "1a", 0.1338, 0.5212, 0.1556], ["O", "1a", 0.1364, 0.8225, 0.9278], ["O", "1a", 0.1861, 0.9394, 0.6891], ["O", "1a", 0.211, 0.1916, 0.9577], ["O", "1a", 0.242, 0.2882, 0.478], ["O", "1a", 0.3189, 0.0168, 0.2723], ["O", "1a", 0.3354, 0.537, 0.9272], ["O", "1a", 0.3476, 0.742, 0.4977], ["O", "1a", 0.4475, 0.3633, 0.2733], ["O", "1a", 0.4787, 0.2689, 0.7698], ["O", "1a", 0.5281, 0.7287, 0.2298], ["O", "1a", 0.568, 0.6356, 0.7322], ["O", "1a", 0.6685, 0.2757, 0.5219], ["O", "1a", 0.6743, 0.4592, 0.0767], ["O", "1a", 0.7062, 0.9897, 0.7546], ["O", "1a", 0.7697, 0.7263, 0.5302], ["O", "1a", 0.7961, 0.8114, 0.0486], ["O", "1a", 0.8229, 0.0627, 0.3232], ["O", "1a", 0.8771, 0.1816, 0.0857], ["O", "1a", 0.8824, 0.4814, 0.8576], ["O", "1a", 0.9266, 0.4431, 0.3578], ["O", "1a", 0.9977, 0.7821, 0.3294]], "relaxed_in": "r²SCAN+U (U = 2.5 eV on Fe and 1 eV on V)", "starting_structure": "a measured one from the Crystallography Open Database"}, "ground_state": {"method": "r²SCAN+U", "program": "dft", "energy_above_hull_meV_per_atom": 0, "magnetic_order": "ferrimagnetic", "kind_of_order_is_decided_in_this_method": false}, "notes_on_the_results": {"notes": ["Electrons, whose edge lies at Γ: 27.9 mₑ at 16° from b, 62 at 17° from [011] and 180 at 10° from the normal to the bc plane, with a harmonic mean of 52. Their density-of-states mass, that of one band with both spins which would hold as many carriers as all their valleys do, is 10.8 mₑ. At the edge's own wavevector, the next band of its spin lies 0.23 eV higher. Among the states within 0.1 eV of the edge, that vertical distance falls to about 0.16 eV. The other spin's edge lies about 0.19 eV higher.", "Holes, whose edge lies at Γ: 9.60 mₑ at 17° from b, 24.9 at 8° from [111] and 65 at 20° from [10−1], with a harmonic mean of 18.8. Their density-of-states mass, that of one band with both spins which would hold as many carriers as all their valleys do, is 10.3 mₑ. At the edge's own wavevector, the next band of its spin lies 0.31 eV lower. Among the states within 0.1 eV of the edge, that vertical distance falls to about 0.09 eV. The other spin's edge lies at about the same level.", "The gap of these bands, 1.18 eV, is well under HSE06's, 3.27, but HSE06 can overstate the gaps of such compounds, so either may be the nearer.", "The remaining notes are on the crystal's structure and ground state.", "The crystal's relaxation began in space group P-1 with 37 atoms in the primitive cell, and didn't keep that symmetry.", "The magnetic order is undecided, since the lowest states are too close to rank with confidence.", "The gap depends on the order: in r²SCAN+U and on the same k-points, another state, with opposed spins and no net moment, has a gap that is 0.15 eV narrower.", "The crystal has moments on Cu, which has no U, and in our tests on such compounds the gap in r²SCAN+U was typically a third of HSE06's."], "on_the_method": {"known_error": "We have no test on magnets or on bands as narrow as its electrons' and holes', whose masses depend strongly on the functional and the U, and whose real carriers often hop as small polarons."}}, "run_times": {"this_property": ["r²SCAN+U single point with band energies, 6 runs (37 atoms, 96 k-points, spin-polarised): from 3.0 min (bands at 71 k-points) to 5.3 min (bands at 160 k-points) on 16 vCPUs (AMD EPYC), summing to 28 min.", "BoltzTraP2, band interpolation and Boltzmann transport (37 atoms, 11 bands, 207 irreducible k-points): 7 s on 4 vCPUs (AMD EPYC).", "Together these used 7.4 vCPU-hours."]}}